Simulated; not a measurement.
{"material": "amorphous La₂O₃", "defect": "interstitial B", "method": "These results are calculated by density functional theory, in the hybrid HSE06 unless a key names another functional. The film is modelled by 6 periodic cells, with no surface, which were chosen from 9 for a low energy and a wide gap. First the learned potential PET-MAD-S 1.6 quenched them from the melt at about 400 K/ps, with springs to keep hot anions from pairing. r²SCAN then aged each by keeping whichever of over 100 local disturbances lowered it, and r²SCAN+rVV10 relaxed it to zero stress. Plain r²SCAN then relaxed its atoms once more. Each site is a random hollow of a cell. The film only relaxes about the defect, and isn't melted or annealed with it, so an impurity that was there during growth may be bonded otherwise. The search can move the defect by a bond or more, and to another place at each charge. Our plane-wave PAW DFT code relaxed each charge at fixed volume and spin, first in r²SCAN (500 eV) from distorted starts and from the neighbouring charges' structures, and then in HSE06 (450 eV) from the best of those, at Γ. Spin–orbit coupling and zero-point motion are left out. Charged cells have Kumagai and Oba's correction, and vertical levels that of Gake et al., both in our own code, with the film's dielectric constants from perturbation theory in r²SCAN, at Γ in one to three of its cells.", "known_error": "In our tests, mostly on vacancies, H and main-group guests in oxides and nitrides, a site's thermodynamic level in HSE06 moved by 0.05 eV in VASP at the same structures (root mean square), by 0.2 in a cell four times as large, and by 0.2 with 60% more starts, which moved a mean of six sites by 0.1. Most hardly moved, and a few by 1 eV or more. Those starts moved HSE06's vertical levels by 0.4 eV, and formation energies in both HSE06 and r²SCAN by 0.2, apart from two sites in Si₃N₄. Where we compared them, HSE06's gaps of such cells lay from about 1.5 eV under measured ones (SiO₂ and AlN) to about 1 over (Nb₂O₅), so whether a level near an edge is in a real film's gap isn't settled.", "check_against_measurements": "In HSE06, eleven vertical levels in amorphous oxides were 0.9 eV from measured absorption, photoemission and detrapping energies (root mean square), which misses our bar of 0.6, though an absorption also has the attraction that these leave out. The error in a change was 1.2 eV, against 2.1 for predicting none. HSE06's thermodynamic levels in two silicate glasses failed against redox potentials in melts: under 80% of pairs were in order, and changes were worse than predicting none. A melt compensates each charge and these cells don't, and the errors follow the defect's charge, by about 1 eV for each unit.", "definitions": "A level is the Fermi level at which two relaxed charges are equal in energy, whatever barrier lies between them. A vertical level keeps the atoms of its first charge, and has no attraction between electron and hole. Each method's edges are its own highest filled and lowest empty levels of the same cell with nothing added. They can be tail states, and they and the film's own traps can lie on the miscoordinated atoms that a fast quench leaves. U is the level at which a charge gains an electron less that at which it loses one. It is given only at sites where every carrier is on or beside the defect, and the spin on the B changes in both steps with no bond between anions made or broken, so its mean needn't be the difference of the mean levels. A carrier counts as spread if under about half of it lies in a sphere of 15 atoms' volume. So small a cell can't hold a shallow, hydrogen-like state. A state with no unpaired electron is spin-restricted. Each method has its own state of each charge, which is the lowest that it found, except that one with a spread carrier has to be 0.7 eV lower to count, and one with a carrier trapped elsewhere 0.5 eV. Charges that weren't tried can be lower, as the film itself can trap further carriers. A bond is any contact within 0.45 Å of the covalent radii's sum that no third atom bridges at over 80°. Formation energies have the Fermi level at the method's own valence edge, and exchange atoms with α-rhombohedral B. They leave out what the glass itself gained, where undoing the defect shows a gain. If the B held all the change, its formal valence would be the charge. An atom's spin or share is that in its Voronoi cell.", "charges_tried": ["+3", "+2", "+1"], "site": "1 of 6", "place_angstrom": [4.73, 5.59, 7.89], "the_host_cells_atoms_by_number_of_bonds_in_r2scan": {"La": {"5": 2, "6": 22, "7": 17, "8": 1}, "O": {"3": 2, "4": 44, "5": 15, "6": 2}}, "structure_before_relaxing_made_from_the_r2scan_host": {"lattice_angstrom": [[12.027, 0.23, 0.23], [0.225, 12.414, -0.317], [0.245, -0.328, 12.133]], "positions_angstrom": {"La1": [8.21, 11.82, 6.51], "La2": [6.06, 0.1, 10.28], "La3": [2.31, 11.12, 9.7], "La4": [4.23, 10.18, 3.52], "La5": [5.82, 3.58, 11.82], "La6": [10.24, 11.91, 10.28], "La7": [8.06, 4.83, 2.61], "La8": [2.68, 5.59, 10.48], "La9": [1.64, 2.22, 10.28], "La10": [10.46, 7.85, 5.32], "La11": [8.44, 8.94, 8.68], "La12": [3.69, 0.41, 1.14], "La13": [8.68, 6.9, 11.78], "La14": [6.08, 7.59, 5.55], "La15": [1.89, 1.33, 4.78], "La16": [4.69, 2.47, 7.89], "La17": [1.86, 6.72, 3.96], "La18": [10.92, 2.04, 8.06], "La19": [7.89, 3.05, 5.91], "La20": [10.48, 9.98, 0.78], "La21": [12.02, 8.44, 9.94], "La22": [5.65, 0.74, 4.33], "La23": [10.21, 0.74, 4.25], "La24": [6.44, 10.21, 0.36], "La25": [6.69, 5.4, 8.74], "La26": [4.8, 11.11, 6.89], "La27": [12.77, 10.44, 3.64], "La28": [10.15, 3.08, 11.61], "La29": [5.02, 7.0, 1.94], "La30": [11.16, 4.2, 4.68], "La31": [8.05, 9.98, 3.64], "La32": [2.45, 8.18, 7.1], "La33": [12.13, 0.87, 1.32], "La34": [2.09, 3.74, 1.67], "La35": [11.43, 6.48, 1.63], "La36": [10.75, 5.68, 8.29], "La37": [7.64, 1.15, 1.41], "La38": [1.79, 4.49, 6.97], "La39": [4.96, 8.41, 9.93], "La40": [-0.36, 10.62, 6.63], "La41": [4.68, 4.27, 4.52], "La42": [2.13, 8.89, 0.52], "O43": [6.67, 15.31, 3.55], "O44": [10.18, 0.83, 12.66], "O45": [6.18, 3.08, 9.66], "O46": [8.02, 11.68, 11.45], "O47": [12.71, 5.19, 3.24], "O48": [3.74, 9.72, 8.36], "O49": [10.08, 10.51, 5.04], "O50": [8.19, 8.41, 5.53], "O51": [3.61, -0.27, 5.23], "O52": [4.93, 5.98, 10.16], "O53": [11.24, 11.61, 2.31], "O54": [4.13, 9.05, 5.65], "O55": [0.99, 9.72, 8.24], "O56": [7.79, 3.27, 0.75], "O57": [0.81, 8.76, 5.38], "O58": [8.37, 9.17, 1.33], "O59": [9.26, 3.05, 3.93], "O60": [9.66, 4.15, 6.99], "O61": [2.84, 3.67, 8.86], "O62": [6.36, 1.2, 6.61], "O63": [0.34, 0.31, 9.21], "O64": [3.15, 6.08, 5.79], "O65": [12.26, -0.14, 5.5], "O66": [0.18, 1.83, 3.12], "O67": [6.65, 5.93, 0.74], "O68": [6.82, 10.91, 8.23], "O69": [5.76, 1.3, 12.34], "O70": [12.46, 2.97, 6.36], "O71": [11.65, 3.73, 9.54], "O72": [9.92, 6.11, 3.69], "O73": [10.47, 8.05, 7.76], "O74": [12.19, 3.25, 0.33], "O75": [6.25, 5.93, 3.83], "O76": [5.4, -0.7, 2.39], "O77": [9.75, 11.13, 8.1], "O78": [3.37, 2.08, 2.91], "O79": [2.57, 8.07, 10.4], "O80": [2.37, 11.26, 1.96], "O81": [3.37, 2.91, 5.96], "O82": [1.17, 6.3, 8.57], "O83": [11.95, 6.03, 6.03], "O84": [6.0, 8.74, 3.21], "O85": [3.52, 5.35, 2.78], "O86": [7.18, 8.46, 10.69], "O87": [1.92, 6.2, 12.65], "O88": [3.96, 0.41, 8.9], "O89": [8.23, 12.45, 3.33], "O90": [9.57, 5.42, 0.74], "O91": [2.79, 8.46, 2.81], "O92": [9.47, 1.61, 9.86], "O93": [2.41, 12.83, 11.41], "O94": [6.44, 10.93, 5.06], "O95": [6.06, 4.38, 6.74], "O96": [6.32, 7.57, 7.95], "O97": [8.83, 6.16, 9.56], "O98": [11.71, 8.67, 2.54], "O99": [3.4, 3.55, 11.76], "O100": [4.47, 8.76, 0.38], "O101": [9.95, 9.49, 10.46], "O102": [0.57, 10.22, 11.31], "O103": [11.13, 7.52, 11.95], "O104": [4.73, -1.43, 11.38], "O105": [9.4, 1.2, 6.42], "B106": [4.73, 5.59, 7.89]}}, "gap_in_hse06_ev": 4.92, "gap_in_r2scan_ev": 3.86, "levels": [{"charges": "+3/+2", "above_valence_edge_in_hse06_ev": 4.29, "below_conduction_edge_in_hse06_ev": 0.63, "above_valence_edge_in_r2scan_ev": 3.45}, {"charges": "+2/+1", "above_valence_edge_in_hse06_ev": 3.7, "below_conduction_edge_in_hse06_ev": 1.22, "above_valence_edge_in_r2scan_ev": 2.91}, {"charges": "+3/+1", "above_valence_edge_in_hse06_ev": 3.99, "below_conduction_edge_in_hse06_ev": 0.93, "above_valence_edge_in_r2scan_ev": 3.18}], "vertical_levels": [{"from_charge": "+2", "to_charge": "+3", "above_valence_edge_in_hse06_ev": 2.4, "below_conduction_edge_in_hse06_ev": 2.52}, {"from_charge": "+1", "to_charge": "+2", "above_valence_edge_in_hse06_ev": 1.38, "below_conduction_edge_in_hse06_ev": 3.55}], "u_by_charge_in_hse06_ev": {"+2": -0.59}, "states_in_hse06": [{"charge": "+3", "unpaired_electrons": 0, "lowest_of_the_charges_tried_at_fermi_levels": "below 3.99 eV", "formation_energy_in_r2scan_ev": -7.85, "correction_included_in_hse06_ev": 0.57, "bonds_of_the_added_B": "O at 1.37, O at 1.37, O at 1.40, La at 2.78 Å", "unpaired_electrons_tried_in_either_method": [0], "starts": {"HSE06": 2, "r²SCAN": 11}, "largest_force_ev_per_angstrom": 0.008, "relaxed_positions_of_atoms_that_moved_over_0.15_angstrom": {"La1": [8.21, 12.98, 7.53], "La2": [5.79, -0.08, 10.69], "La3": [2.43, 11.05, 9.91], "La4": [4.02, 10.26, 3.79], "La6": [10.63, 12.03, 10.14], "La8": [2.8, 5.55, 10.37], "La10": [10.03, 7.36, 5.54], "La11": [8.61, 9.34, 8.55], "La12": [3.58, 0.56, 1.44], "La13": [8.56, 6.8, 11.75], "La17": [1.94, 6.83, 4.09], "La18": [11.3, 1.68, 7.83], "La19": [7.86, 3.56, 5.7], "La20": [10.3, 10.07, 0.66], "La22": [5.98, 0.69, 4.56], "La23": [10.13, 0.88, 4.33], "La24": [6.35, 10.25, 0.92], "La25": [6.87, 5.39, 8.84], "La26": [5.1, 11.1, 7.09], "La27": [12.53, 10.43, 3.58], "La28": [9.95, 3.22, 11.36], "La29": [5.1, 7.04, 2.1], "La30": [11.26, 4.16, 4.43], "La31": [8.21, 10.14, 4.14], "La32": [2.72, 8.25, 7.37], "La33": [11.98, 1.06, 1.34], "La34": [2.01, 4.04, 1.53], "La35": [11.32, 6.62, 1.53], "La36": [10.59, 5.61, 8.42], "La38": [1.55, 4.33, 7.05], "La39": [5.08, 8.27, 10.19], "La40": [-0.33, 10.15, 6.54], "La41": [4.52, 3.99, 4.3], "La42": [2.07, 8.71, 0.49], "O44": [10.13, 0.88, 12.45], "O45": [6.21, 3.17, 9.51], "O46": [7.76, 11.49, 11.83], "O47": [12.68, 5.51, 3.21], "O48": [4.02, 9.75, 8.61], "O49": [10.41, 9.66, 4.8], "O50": [8.01, 8.53, 6.04], "O51": [3.9, -0.21, 5.5], "O52": [5.12, 5.83, 10.42], "O53": [11.12, 11.73, 2.3], "O54": [4.37, 9.12, 5.84], "O56": [7.79, 3.29, 0.53], "O57": [1.29, 8.72, 5.37], "O60": [8.68, 5.39, 6.99], "O62": [6.46, 1.92, 6.58], "O63": [0.46, 0.31, 9.43], "O64": [3.4, 5.92, 6.04], "O65": [11.94, -0.15, 5.71], "O68": [7.01, 11.16, 8.59], "O69": [5.68, 1.35, 12.55], "O70": [12.39, 2.85, 6.15], "O71": [11.81, 3.62, 9.0], "O73": [10.55, 8.08, 7.92], "O74": [12.1, 3.38, 0.24], "O76": [5.17, -0.7, 2.73], "O77": [9.95, 11.42, 7.87], "O78": [3.15, 2.39, 2.95], "O79": [2.73, 7.97, 10.36], "O80": [2.3, 11.67, 2.67], "O81": [3.22, 2.87, 5.94], "O83": [11.71, 5.74, 6.16], "O84": [6.06, 8.9, 3.46], "O86": [7.37, 7.7, 9.74], "O87": [1.78, 6.1, 12.46], "O88": [4.08, 0.39, 8.99], "O89": [8.29, 12.36, 3.19], "O92": [9.47, 1.52, 9.5], "O93": [2.38, 12.87, 11.61], "O94": [7.11, 11.48, 5.66], "O95": [5.41, 4.76, 6.72], "O96": [4.82, 6.81, 7.73], "O97": [8.95, 5.12, 10.04], "O98": [11.97, 8.85, 1.98], "O100": [4.71, 8.6, 0.4], "O101": [10.06, 9.8, 10.34], "O102": [0.74, 10.04, 11.36], "O103": [10.83, 7.52, 11.76], "O104": [4.48, -1.53, 11.78], "O105": [9.37, 1.84, 6.42], "B106": [4.5, 5.78, 6.88]}}, {"charge": "+2", "unpaired_electrons": 1, "carriers": "on or beside the defect", "formation_energy_in_r2scan_ev": -4.4, "correction_included_in_hse06_ev": 0.27, "bonds_of_the_added_B": "O at 1.44, O at 1.45, O at 1.47 Å", "atoms_with_most_spin": [{"atom": "B106", "spin": 0.44}], "other_minima": [{"uncorrected_energy_over_this_in_hse06_ev": -0.17, "unpaired_electrons": 1, "carriers": "some trapped elsewhere in the film"}], "unpaired_electrons_tried_in_either_method": [1], "starts": {"HSE06": 2, "r²SCAN": 23}, "largest_force_ev_per_angstrom": 0.036, "relaxed_positions_of_atoms_that_moved_over_0.15_angstrom": {"La1": [8.19, 12.87, 7.51], "La2": [5.81, -0.11, 10.69], "La3": [2.35, 10.97, 9.94], "La4": [4.01, 10.22, 3.81], "La6": [10.52, 11.96, 10.18], "La7": [8.09, 4.79, 2.46], "La8": [2.83, 5.45, 10.31], "La9": [1.56, 2.13, 10.41], "La10": [10.15, 7.33, 5.53], "La11": [8.62, 9.25, 8.51], "La12": [3.57, 0.51, 1.46], "La13": [8.59, 6.79, 11.72], "La17": [1.92, 6.77, 4.11], "La18": [11.28, 1.68, 7.88], "La19": [7.89, 3.5, 5.71], "La20": [10.35, 10.0, 0.68], "La22": [5.97, 0.65, 4.57], "La23": [10.14, 0.85, 4.37], "La24": [6.37, 10.23, 0.93], "La25": [6.77, 5.42, 8.91], "La26": [5.09, 11.12, 7.1], "La27": [12.57, 10.39, 3.57], "La28": [9.96, 3.18, 11.33], "La29": [5.13, 7.03, 2.08], "La30": [11.28, 4.21, 4.53], "La31": [8.21, 10.07, 4.17], "La32": [2.78, 8.25, 7.33], "La33": [11.96, 1.1, 1.42], "La34": [2.06, 3.99, 1.53], "La35": [11.34, 6.52, 1.52], "La36": [10.69, 5.47, 8.44], "La39": [5.07, 8.31, 10.17], "La40": [-0.27, 10.2, 6.54], "La41": [4.59, 4.01, 4.28], "La42": [2.08, 8.6, 0.48], "O43": [6.73, 15.23, 3.42], "O44": [10.14, 0.88, 12.47], "O45": [6.21, 3.21, 9.56], "O46": [7.81, 11.48, 11.83], "O47": [12.71, 5.42, 3.15], "O48": [3.97, 9.78, 8.61], "O49": [10.44, 9.69, 4.84], "O50": [8.05, 8.38, 6.03], "O51": [3.89, -0.22, 5.5], "O52": [5.15, 5.8, 10.45], "O54": [4.41, 9.14, 5.87], "O55": [1.12, 9.64, 8.31], "O56": [7.77, 3.26, 0.55], "O57": [1.38, 8.84, 5.34], "O60": [9.34, 5.14, 6.59], "O61": [2.63, 3.44, 8.89], "O62": [6.46, 1.84, 6.61], "O63": [0.39, 0.19, 9.43], "O64": [3.57, 6.0, 5.91], "O65": [11.97, -0.08, 5.78], "O66": [0.05, 1.88, 3.26], "O68": [7.01, 11.06, 8.61], "O69": [5.68, 1.3, 12.57], "O71": [11.59, 3.46, 9.35], "O73": [10.55, 7.94, 7.93], "O76": [5.16, -0.73, 2.73], "O77": [9.94, 11.32, 7.88], "O78": [3.17, 2.34, 2.96], "O79": [2.75, 7.89, 10.31], "O80": [2.29, 11.7, 2.72], "O82": [1.03, 6.09, 8.68], "O83": [12.23, 6.02, 5.87], "O84": [6.05, 8.88, 3.45], "O86": [7.35, 7.69, 9.76], "O87": [1.82, 6.03, 12.42], "O88": [4.2, 0.44, 8.97], "O89": [8.28, 12.3, 3.22], "O92": [9.37, 1.41, 9.51], "O93": [2.32, 12.78, 11.66], "O94": [7.1, 11.4, 5.67], "O95": [5.64, 4.87, 6.66], "O96": [4.92, 6.87, 7.74], "O97": [8.96, 5.15, 9.95], "O98": [11.99, 8.78, 2.02], "O100": [4.74, 8.58, 0.37], "O101": [10.05, 9.71, 10.34], "O102": [0.77, 9.9, 11.36], "O103": [10.86, 7.48, 11.79], "O104": [4.51, -1.55, 11.77], "O105": [9.37, 1.73, 6.43], "B106": [4.51, 5.71, 6.99]}}, {"charge": "+1", "unpaired_electrons": 0, "carriers": "on or beside the defect", "lowest_of_the_charges_tried_at_fermi_levels": "above 3.99 eV", "formation_energy_in_r2scan_ev": -1.49, "correction_included_in_hse06_ev": 0.11, "bonds_of_the_added_B": "O at 1.38, O at 1.41 Å", "other_minima": [{"uncorrected_energy_over_this_in_hse06_ev": 0.2, "unpaired_electrons": 0}], "unpaired_electrons_tried_in_either_method": [0, 2], "starts": {"HSE06": 3, "r²SCAN": 29}, "largest_force_ev_per_angstrom": 0.028, "relaxed_positions_of_atoms_that_moved_over_0.15_angstrom": {"La1": [8.12, 12.81, 7.34], "La2": [5.77, 0.16, 10.55], "La3": [2.34, 11.03, 9.86], "La4": [4.16, 10.24, 3.72], "La5": [5.81, 3.7, 11.71], "La6": [10.18, 12.05, 10.24], "La8": [2.84, 5.5, 10.2], "La9": [1.51, 2.18, 10.37], "La10": [10.33, 7.57, 5.36], "La11": [8.43, 9.22, 8.64], "La12": [3.6, 0.49, 1.39], "La14": [6.22, 7.49, 5.65], "La15": [1.92, 1.18, 4.71], "La16": [4.44, 2.38, 7.83], "La17": [1.97, 6.83, 4.01], "La18": [11.18, 1.7, 7.9], "La19": [7.88, 3.44, 5.59], "La22": [5.94, 0.65, 4.47], "La24": [6.48, 10.29, 0.5], "La25": [6.78, 5.29, 8.67], "La26": [5.0, 11.0, 7.05], "La27": [12.63, 10.4, 3.58], "La28": [9.94, 3.28, 11.33], "La29": [5.18, 7.14, 2.12], "La30": [11.27, 4.14, 4.41], "La31": [8.16, 10.07, 3.91], "La32": [2.62, 8.16, 7.34], "La33": [11.95, 1.14, 1.33], "La34": [2.12, 4.03, 1.46], "La35": [11.42, 6.49, 1.46], "La36": [10.47, 5.6, 8.31], "La37": [7.61, 1.32, 1.41], "La38": [1.51, 4.36, 6.99], "La39": [5.14, 8.23, 10.03], "La40": [-0.42, 10.24, 6.57], "La41": [4.56, 4.03, 4.24], "La42": [2.16, 8.61, 0.41], "O43": [6.68, 15.25, 3.29], "O44": [10.11, 1.06, 12.46], "O45": [6.01, 2.97, 9.54], "O46": [7.92, 11.78, 11.57], "O47": [12.77, 5.42, 3.21], "O48": [3.89, 9.71, 8.56], "O49": [10.44, 9.95, 4.68], "O51": [3.87, -0.21, 5.47], "O52": [5.22, 5.83, 10.37], "O54": [4.26, 9.01, 5.83], "O56": [7.74, 3.38, 0.49], "O57": [0.93, 8.51, 5.34], "O58": [8.39, 9.27, 1.47], "O59": [9.3, 3.05, 3.76], "O60": [8.6, 5.08, 7.01], "O61": [2.61, 3.47, 8.79], "O62": [6.38, 1.91, 6.5], "O63": [0.26, 0.28, 9.48], "O64": [3.31, 5.95, 5.85], "O65": [12.05, -0.17, 5.73], "O67": [6.68, 6.0, 0.9], "O68": [6.9, 11.16, 8.53], "O69": [5.64, 1.42, 12.54], "O70": [12.34, 2.85, 6.22], "O71": [11.55, 3.58, 9.19], "O73": [10.4, 8.0, 7.93], "O74": [12.1, 3.47, 0.29], "O75": [6.33, 5.79, 3.95], "O76": [5.28, -0.74, 2.59], "O77": [9.8, 11.29, 7.88], "O78": [3.18, 2.37, 2.9], "O79": [2.73, 7.86, 10.25], "O80": [2.39, 11.68, 2.69], "O81": [3.2, 2.92, 5.87], "O82": [0.99, 6.18, 8.58], "O83": [11.64, 5.71, 6.14], "O84": [6.06, 8.82, 3.54], "O85": [3.59, 5.48, 2.7], "O86": [7.35, 8.62, 10.74], "O87": [1.86, 6.02, 12.39], "O89": [8.32, 12.45, 3.18], "O92": [9.24, 1.48, 9.4], "O93": [2.32, 12.87, 11.6], "O94": [6.97, 11.4, 5.55], "O95": [5.29, 4.95, 6.67], "O96": [6.62, 7.61, 8.12], "O97": [8.79, 5.35, 10.0], "O98": [12.03, 8.72, 2.07], "O99": [3.4, 3.55, 11.59], "O100": [4.63, 8.67, 0.4], "O101": [10.13, 9.76, 10.38], "O102": [0.89, 9.86, 11.39], "O103": [10.88, 7.49, 11.82], "O104": [4.53, -1.34, 11.67], "O105": [9.34, 1.69, 6.33], "B106": [4.16, 5.69, 6.94]}}]}